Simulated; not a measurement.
{"formula": "EuBi(PO4)2", "space_group": "I-4m2", "property": "refractive index and optical absorption", "method": {"name": "r²SCAN by independent particles, moved to HSE06's gap, without excitons, local fields, phonons or spin–orbit coupling", "program": "dft", "known_error": "We have no test on magnets, and in our tests on 54 other crystals with direct gaps over 1.2 eV, it missed the refractive index measured below the gap by 3% on average."}, "notes": ["Spin–orbit coupling, which is left out, splits a partly filled f shell, and may change the gap and this spectrum markedly.", "The onsets share the error of HSE06's gap. We have no test on trivalent europium, whose empty 4f level may set the gap, and in our tests on three chalcogenides of divalent europium, whose gaps start from 4f levels, HSE06 was 1 to 1.5 eV narrower than the measured gap.", "Coordinates of k are in the reciprocal axes of the conventional cell.", "The remaining notes are on the crystal's structure and ground state.", "r²SCAN puts Eu's filled 4f levels too high, which narrows the gap of a compound of divalent Eu or closes it, and its volume can be 5% too small. It also binds trivalent Eu too weakly, by about 0.6 eV for each Eu atom beyond its usual error, in our test against measurement.", "Beside the open 4f shell of trivalent Ce, Eu or Yb, the gap in r²SCAN usually opens at the 4f levels, and was 4 to 8 times too narrow in our tests on five oxides.", "r²SCAN can choose the wrong magnetic order, or give one to a crystal that really has none."], "caution": "Some of these results are doubtful; see the notes after them.", "values": {"refractive_index_at_long_wavelengths": 1.84, "electronic_permittivity": 3.37, "refractive_index_at_589_nm": 1.89, "refractive_index_at_589_nm_by_polarisation": {"across c": 1.85, "along c": 1.97}, "birefringence_at_long_wavelengths": 0.106, "birefringence_at_589_nm": 0.124, "abbe_number": 13, "onset_of_direct_absorption_at_1_per_μm_eV": 2.85, "onset_above_band_gap_eV": 0.05, "onset_of_direct_absorption_at_10_per_μm_eV": 3.01, "direct_absorption_at_589_nm_per_μm": 0, "efficiency_of_an_ideal_solar_cell_0.5_μm_thick_by_direct_absorption_percent": 6.2}, "structure": {"cell": {"a": 7.079, "c": 6.159}, "sites": [["Eu", "2a", 0, 0, 0], ["Bi", "2c", 0, 0.5, 0.25], ["P", "2b", 0, 0, 0.5], ["P", "2d", 0, 0.5, 0.75], ["O", "8i", 0.1698, 0, 0.6572], ["O", "8i", 0.3274, 0, 0.0962]], "relaxed_in": "r²SCAN", "starting_structure": "a calculated one, made by putting other elements into a structure from the Materials Project or the Crystallography Open Database and relaxing it with the learned potential PET-OMat"}, "ground_state": {"method": "r²SCAN", "program": "dft", "energy_above_hull_meV_per_atom": 17, "magnetic_order": "ferromagnetic", "kind_of_order_is_decided_in_this_method": false}, "notes_on_the_results": {"notes": ["Every transition is moved up by 2.38 eV, which makes the least direct gap 2.84 eV, as in HSE06. The band gap in HSE06 is 2.79 eV, and without phonons nothing is absorbed between the two.", "The transition across r²SCAN's least direct gap, at the zone-boundary point k = (0.5, 0.5, 0), is weak: its Kane energy 2|p|²/m is 0.02 eV, as a mean over polarisations (0.00 across c and 0.05 along c). No transition at that point up to 3.0 eV higher has a mean Kane energy of 1 eV.", "The polarisations' onsets lie close together: their spread, from where one reaches 1 per μm to where all do, is 0.05 eV.", "Up to 10 eV, the mean ε₂, smoothed by 0.1 eV, has peaks of 1.2 at 3.1 eV, 0.45 at 4.4 eV, 3.2 at 8.5 eV and 4.3 at 9.8 eV.", "Sunlight (AM1.5G) offers 3.1 mA/cm² above the band gap of 2.79 eV, of which a film 500 nm thick on a mirror, with no reflection at its front, absorbs 2.7. With only the radiative loss of a perfect absorber with that gap, a film's efficiency would be 6.2%. That is as uncertain as the absorption near the edge.", "The shift exceeds the gap that it corrects, so the strength of the absorption near the edge is uncertain. Where that absorption is strong, the index is uncertain too, even at long wavelengths. In a magnet one shift for all transitions is crude, and those within an ion's own shell, which colour many such crystals, are missing. Its magnetic order, with its orbitals, has less symmetry than the given structure, and so adds to any difference between polarisations. Domains, or warmth, would average that part out. Local fields, which are strong in a molecule or a molecular ion, would lower the index most along its bonds, and can halve the birefringence. With Bi, spin–orbit coupling could lower the edge by anything from almost nothing to about 1.2 eV, and no value from this spectrum is corrected for that. If p, d or f levels of Bi form a band edge, spin–orbit coupling mixes them, which can brighten a weak or forbidden transition, though not one that parity forbids. r²SCAN misplaces the f levels of Eu, so the transitions from or to them are unreliable.", "The order of its spins splits polarisations that the given structure makes alike, so the spread of the onsets is unsure, and the birefringence may owe something to that order.", "The remaining notes are on the crystal's structure and ground state.", "Its Eu has a moment of about 6 μB, which marks it as trivalent, or nearly so. The real trivalent ion has no moment in its ground state, since its orbital moment, which is left out here, cancels its spin. r²SCAN also puts its one empty majority-spin 4f level at or just above the Fermi level, which closes any real gap or makes it far too narrow.", "The magnetic order is undecided, since the lowest states are too close to rank with confidence.", "The gap depends on the order: in r²SCAN and on the same k-points, another state, with opposed spins and no net moment, has a gap that is 0.06 eV wider."]}, "run_times": {"this_property": ["HSE06 single point with band energies (12 atoms, 45 k-points, bands at 6 k-points, spin-polarised): 25 s on 16 vCPUs (AMD EPYC).", "r²SCAN single point with independent-particle optics (12 atoms, 240 k-points, 120-point k-mesh for the optics, 95 bands, k·p interpolation between the k-points, spin-polarised): 1.8 min on 4 vCPUs (Intel Xeon).", "r²SCAN single point with independent-particle optics (12 atoms, 240 k-points, 1 k-point for the optics, 27 empty bands, spin-polarised): 99 s on 4 vCPUs (Intel Xeon).", "Together these used 20 vCPU-minutes."]}}